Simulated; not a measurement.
{"formula": "Ba3LuRu2O9", "space_group": "P6_3/mmc", "property": "relaxed structure and formation energy", "method": {"name": "r²SCAN", "program": "dft", "known_error": "On oxides and halides in our tests, it missed measured formation enthalpies by 0.07 eV per atom and volumes by 1% on average. Its competing phases and elements may have used one too. Put on one zero, their energies agreed within 0.13 meV per atom in nine of ten, but about one magnetic run in fifty ended in another state."}, "notes": ["A learned potential took the relaxation's first steps, and DFT finished it. No distortion of lower symmetry was looked for, except any that an order of spins or orbitals brings, so the crystal may be unstable against one.", "The hull is built from a list of measured and predicted phases of these elements, in the same method. Most of those were relaxed by a learned potential and then loosely by DFT, which in a few left the potential's cell as it was.", "In our tests the cohesive energies of 22 transition metals missed by 0.4 eV per atom on average, and a compound carries its elements' errors in proportion.", "A label such as Ba1 counts that element's sites, in the structure's order.", "The formation energy is relative to bcc Ba, hcp Lu (ferromagnetic in r²SCAN, unlike the real metal; the moments lower that metal by about 25 meV per Lu atom), hcp Ru and O₂ molecules.", "Our list of phases has no other structure of this formula, so none was compared.", "The calculation leaves out spin–orbit coupling, which is strong on Ru, and can change or remove the moments, and with them the order and any gap.", "r²SCAN can choose the wrong magnetic order, or give one to a crystal that really has none."], "caution": "Some of these results are doubtful; see the notes after them.", "values": {"formation_energy_eV_per_atom": -2.526, "energy_above_hull_meV_per_atom": 0, "cohesive_energy_eV_per_atom": 5.77, "band_gap_eV": 0.65, "gap_is_direct": false, "least_direct_gap_eV": 0.77, "density_g_per_cm3": 7.22, "volume_Å3_per_atom": 14.31, "magnetic_order": "antiferromagnetic", "kind_of_order_is_decided_in_this_method": true, "net_moment_μB_per_formula_unit": 0.0, "dimensions_of_bonding": 3, "is_polar": false, "nearest_neighbours_Å": {"Ru–O": 1.94, "Lu–O": 2.17, "Ba–O": 2.86}, "neighbours": {"Ba1": "12 O (6 at 2.93 and 6 at 2.94 Å) [BaO₁₂ anticuboctahedron]", "Ba2": "12 O (3 at 2.86, 6 at 2.94 and 3 at 3.08 Å) [BaO₁₂ cuboctahedron]", "Lu": "6 O at 2.17 Å [LuO₆ octahedron]", "Ru": "6 O (3 at 1.94 and 3 at 2.04 Å) and 1 Ru at 2.56 Å [RuO₆ octahedron, angles 85 to 93°]", "O1": "2 Ru at 2.04 Å (78° apart) and 4 Ba (2 at 2.86 and 2 at 2.94 Å)", "O2": "1 Ru at 1.94 Å, 1 Lu at 2.17 Å and 4 Ba (1 at 2.93, 2 at 2.94 and 1 at 3.08 Å)"}, "shortest_distances_of_other_pairs_Å": {"Ba–Ru": 3.52, "Ba–Lu": 3.58}, "lowest_mixture_of_other_formulas": [{"formula": "Ba2LuRuO6", "space_group": "Fm-3m", "share_of_atoms": 0.667, "formation_energy_eV_per_atom": -2.761, "structure_is_from": "the Materials Project"}, {"formula": "BaRuO3", "space_group": "P6_3/mmc", "share_of_atoms": 0.333, "formation_energy_eV_per_atom": -2.047, "structure_is_from": "the Materials Project"}], "energy_above_that_mixture_meV_per_atom": -3}, "structure": {"cell": {"a": 5.881, "c": 14.334}, "sites": [["Ba", "2b", 0, 0, 0.25], ["Ba", "4f", "1/3", "2/3", 0.0959], ["Lu", "2a", 0, 0, 0], ["Ru", "4f", "1/3", "2/3", 0.6608], ["O", "6h", 0.5111, 0.0222, 0.25], ["O", "12k", 0.1742, 0.3484, 0.587]], "relaxed_in": "r²SCAN", "before_relaxation": {"source": "a calculated one from the Materials Project", "space_group": "P6_3/mmc", "cell": {"a": 5.92, "c": 14.466}, "sites": [["Ba", "2b", 0, 0, 0.25], ["Ba", "4f", "1/3", "2/3", 0.0921], ["Lu", "2a", 0, 0, 0], ["Ru", "4f", "1/3", "2/3", 0.6633], ["O", "6h", 0.5098, 0.0196, 0.25], ["O", "12k", 0.1742, 0.3484, 0.5862]]}}, "notes_on_the_results": {"notes": ["Through its 12 O, Ba1 shares faces with 6 Ba, 2 Lu and 6 Ru, and corners with 12 Ba. Through its 12 O, Ba2 shares faces with 7 Ba, 3 Lu and 4 Ru, and corners with 9 Ba and 3 Ru. Through its 6 O, Lu shares faces with 8 Ba, and corners with 6 Ru. Through its 6 O, Ru shares faces with 7 Ba and 1 Ru, and corners with 3 Ba and 3 Lu.", "The relaxed crystal is itself among the listed phases, one from the Materials Project, and the Materials Project or the COD lists a sample in its space group.", "The band gap is indirect, from K to A. The least direct gap lies at L.", "Without a U, the gap in r²SCAN of a compound with moments on an open d shell can be several times too narrow."]}, "run_times": {"relaxation_and_ground_state": ["r²SCAN single point, 5 runs (30 atoms): from 15 s (50 k-points, light settings) to 53 s (50 k-points, spin-polarised, light settings) on 4 vCPUs (AMD EPYC), summing to 2.9 min.", "r²SCAN single point, 11 runs: from 13 s (30 atoms, 50 k-points, spin-polarised, light settings) to 44 s (60 atoms, 36 k-points, spin-polarised, light settings) on 16 vCPUs (AMD EPYC), summing to 5.1 min.", "r²SCAN relaxation, 4 runs (30 atoms): from 14 s (50 k-points, 6 steps) to 44 s (147 k-points, spin-polarised, 5 steps) on 16 vCPUs (AMD EPYC), summing to 1.7 min.", "r²SCAN single point with band energies, 2 runs (30 atoms, 147 k-points, spin-polarised): 47 s (bands at 19 k-points) and 69 s (bands at 47 k-points) on 16 vCPUs (AMD EPYC).", "Together these used 2.5 vCPU-hours."]}}